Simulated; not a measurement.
{"formula": "Pm2Ni3OsGe4", "space_group": "P-4m2", "property": "vacancy", "of": {"defect": "Ge vacancy", "site": ["Ge", "1c", 0.5, 0.5, 0.5], "charge": 0}, "method": {"name": "r²SCAN supercell, relaxed in a fixed cell", "program": "our DFT code", "known_error": "In 25 pure metals the vacancy's energy was 0.3 eV from the measured one on average and up to 1.1 eV off; no alloy or metallic compound was checked, and of magnetic compounds only two oxides, whose O vacancies were 0.3 and 0.9 eV too high."}, "notes": ["It is in a supercell of 80 atoms that repeats every 11.6 Å.", "The 4f electrons of Pm are held in the core, so their moments are left out, and their number can't change beside a vacancy.", "In the compound the chemical potential of Ge is at most its element's, and wherever it is lower, the vacancy costs less by as much.", "An element's sites are numbered in the order in which the structure lists them.", "The values leave out spin–orbit coupling.", "The remaining notes are on the crystal's structure and ground state.", "Pm is calculated as trivalent, with its 4f electrons held in the core, so their moment and levels are left out. Its PAW file is pslibrary's, regenerated with an added f projector that was set by agreement with VASP.", "The ground state's values with spin–orbit coupling are our DFT code's without it, plus the changes that VASP finds in r²SCAN, since our DFT code can't add it with our PAW files that hold 4f electrons in the core."], "values": {"formation_energy_with_its_atom_put_in_its_element_eV": 1.81, "the_same_with_no_atom_moved_eV": 1.92, "element_as": "Ge (space group Fd-3m)", "change_of_net_moment_without_4f_moments_muB": 0.0}, "structure": {"cell": {"a": 4.105, "c": 9.887}, "sites": [["Pm", "2g", 0, 0.5, 0.2589], ["Ni", "1a", 0, 0, 0], ["Ni", "2g", 0, 0.5, 0.6223], ["Os", "1b", 0.5, 0.5, 0], ["Ge", "1c", 0.5, 0.5, 0.5], ["Ge", "1d", 0, 0, 0.5], ["Ge", "2g", 0, 0.5, 0.8642]], "relaxed_in": "r²SCAN", "starting_structure": "a calculated one from the Alexandria database"}, "ground_state": {"method": "r²SCAN", "program": "our DFT code", "energy_above_hull_meV_per_atom": 14, "magnetic_order_without_4f_moments": "none"}, "notes_on_the_results": {"notes": ["Of the sites that DFT relaxed, the cheapest is Ge1. The energy with no atom moved is rough, since it adds the gain by relaxing as found on the relaxation's coarser k-points.", "Relaxing moves the nearest atoms: 4 Ni by under 0.01 Å.", "The final run's finer k-points lowered the vacancy's energy by 0.08 eV, which is included. A learned potential (PET-OMat) gave DFT its first guesses, and found no other low minimum by pushing the atoms around this vacancy. Also relaxed: Ge2, 0.04 eV higher (its largest move is Ge's 0.07 Å). A further site was relaxed only with that potential, which puts Ge3 higher, though it can misrank them."]}, "run_times": {"this_property": ["The learned potential PET-OMat, relaxations of a supercell with a vacancy (79 atoms, 3 defect positions): 59 s on 16 vCPUs (AMD EPYC).", "Our DFT code, r²SCAN relaxation in a fixed cell, 3 runs (16 k-points): from 66 s (80 atoms, 4 steps) to 1.8 min (79 atoms, 5 steps) on 16 vCPUs (Intel Xeon), summing to 4.6 min.", "Our DFT code, r²SCAN single point, 8 runs (79 atoms): from 48 s (16 k-points, spin-polarised) to 6.0 min (5×5×5 k-mesh) on 16 vCPUs, summing to 21 min.", "Our DFT code, r²SCAN single point, 2 runs (10 atoms): 18 s (128 k-points) and 63 s (1,000 k-points) on 4 vCPUs (Intel Xeon).", "Together these used 7.1 vCPU-hours.", "Its runs, timed or not, include those on the perfect crystal, but not any shared ones behind its element's energy."]}}